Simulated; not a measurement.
{"formula": "K2CuIn3Se6", "space_group": "C2/c", "property": "each d shell's own U and V, and the gap and moments with them", "method": {"name": "linear response for U and V, starting from the crystal as relaxed in r²SCAN+rVV10", "program": "dft", "settings": {"element": "Cu"}, "run_in": "PBEsol+U+V", "as_run": ["Linear response in the DFT code, in PBEsol, gives this crystal no U. Cu has a full d shell, with every orbital at least 97% filled, and a full shell barely responds to a shift of its levels, so that a U from it would mean nothing."], "in_general": "U, the repulsion within a d shell, and V, that with the ligands' p shells, come from their occupations' response to shifted levels, self-consistently in PBEsol, on the ground state's structure and magnetic order. A U belongs to its functional and orbitals, here the 2+ ions'. Gaps missed measured ones by 0.7 eV on average. A 3d oxide's valence top can be falsely O p, as in LiCoO₂. The DFT code calculates the states, their responses and each U and V. Our own scripts take means, gaps and orbitals' shares from its outputs, and the middle of any V that it gives only as a range."}, "values": {"mean_U_by_linear_response_in_eV": null, "mean_V_to_the_ligands_by_linear_response_in_eV": null, "band_gap_by_PBEsol+U+V_in_eV": null, "largest_moment_of_an_atom_by_PBEsol+U+V_in_μB": null, "d_share_of_the_valence-band_top_by_PBEsol+U+V_in_%": null}, "structure": {"cell": {"a": 11.464, "b": 11.473, "c": 21.231, "beta": 97.87}, "sites": [["K", "8f", 0.0696, 0.1747, 0.0838], ["K", "8f", 0.1538, 0.451, 0.4162], ["Cu", "8f", 0.25, 0.1869, 0.75], ["In", "4e", 0, 0.0613, 0.25], ["In", "4e", 0, 0.5647, 0.25], ["In", "8f", 0.0346, 0.1869, 0.8859], ["In", "8f", 0.2154, 0.437, 0.6138], ["Se", "8f", 0.061, 0.3217, 0.5381], ["Se", "8f", 0.1037, 0.4218, 0.1794], ["Se", "8f", 0.1247, 0.0595, 0.68], ["Se", "8f", 0.1395, 0.2042, 0.3206], ["Se", "8f", 0.1602, 0.3145, 0.82], ["Se", "8f", 0.1686, 0.0521, 0.962]], "relaxed_in": "r²SCAN+rVV10", "starting_structure": "a measured one from the Crystallography Open Database"}, "notes_on_the_results": {"notes": ["Linear response in the DFT code, in PBEsol, gives this crystal no U. Cu has a full d shell, with every orbital at least 97% filled, and a full shell barely responds to a shift of its levels, so that a U from it would mean nothing."]}, "run_times": {"this_calculation": ["PBEsol+U+V ground state (48 atoms, 4 k-points): 29 s on 60 vCPUs (AMD EPYC)."]}}